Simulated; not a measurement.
{"formula": "BaCaNiZn", "space_group": "R3m", "property": "plasma frequency and Fermi velocity", "method": {"name": "r²SCAN+rVV10", "program": "The DFT code and BoltzTraP2 26.3.1", "known_error": "In our tests on 28 metals, its plasma frequencies missed the measured ones by 13% in the median and were mostly too high, most of all in the magnets Fe and FeSn, at 1.7 and 2.6 times the measured."}, "notes": ["BoltzTraP2 interpolated the bands from 512 irreducible k-points. The sums over the Fermi surface are at 300 K, without spin–orbit coupling. The plasma frequency is Drude's, unscreened. All electrons are taken to have one mean free path λ, which isn't calculated. Correlations that make electrons heavier are left out."], "structure": {"cell": {"a": 4.229, "c": 23.383}, "sites": [["Ba", "3a", 0, 0, 0], ["Ca", "3a", 0, 0, 0.1717], ["Ni", "3a", 0, 0, 0.4273], ["Zn", "3a", 0, 0, 0.7623]], "relaxed_in": "r²SCAN+rVV10", "starting_structure": "a calculated one from the Alexandria database"}, "values": {"plasma_frequency_eV": 2.88, "rms_fermi_velocity_1e5_m_per_s": 4.12, "resistivity_times_mean_free_path_1e-16_ohm_m2": 26.4, "lowest_plasma_frequency_eV": 2.69, "highest_plasma_frequency_eV": 2.97, "resistivity_times_mean_free_path_along_best_axis_1e-16_ohm_m2": 24.1, "resistivity_times_mean_free_path_along_worst_axis_1e-16_ohm_m2": 32.5}, "ground_state": {"method": "r²SCAN+rVV10", "program": "dft", "energy_above_hull_meV_per_atom": 60, "magnetic_order": "none"}, "notes_on_the_results": {"notes": ["The plasma frequency is 2.97 eV in the ab plane and 2.69 along c, with a root mean square of 2.88. On their own k-mesh, these sums have 0.56 states per eV and atom at the Fermi level.", "The resistivity times λ is 24.1 × 10⁻¹⁶ Ω m² in the ab plane and 32.5 along c, with a harmonic mean of 26.4."]}, "run_times": {"this_property": ["r²SCAN+rVV10 single point with band energies, 2 runs (4 atoms, 400 k-points): 20 s (bands at 80 k-points) and 24 s (bands at 213 k-points) on 4 vCPUs (AMD EPYC).", "r²SCAN+rVV10 single point with band energies, 3 runs (4 atoms, 400 k-points): from 9 s (bands at 320 k-points) to 11 s (bands at 512 k-points) on 16 vCPUs (AMD EPYC), summing to 30 s.", "BoltzTraP2, band interpolation and Boltzmann transport, 3 runs (4 atoms, 3 bands): from 6 s (80 irreducible k-points) to 6 s (512 irreducible k-points) on 4 vCPUs (AMD EPYC), summing to 18 s.", "Together these used 12 vCPU-minutes."]}}